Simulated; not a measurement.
{"formula": "K4TcO5", "space_group": "I4", "property": "electric field gradients and quadrupole couplings", "method": {"name": "r²SCAN", "program": "dft", "known_error": "In our tests on 74 crystals, none a known magnet or with a U, 83 quadrupole couplings lay typically 10% from the measured ones, but small ones can be far off, and in four salts with nearly degenerate d orbitals Fe's Mössbauer splittings were mostly 1.6 to 3 times too large."}, "notes": ["The gradients are for atoms at rest. Vzz is the tensor's principal value of largest size. A coupling is the size of eQVzz/h, for the isotope's tabulated quadrupole moment Q (Stone, IAEA, INDC(NDS)-0833, 2021). A site's number counts its element's sites in the structure's order.", "The gradients are those of the magnetic state, whose order, uneven filling of the orbitals or slight distortion can give a site a gradient or an asymmetry that the structure's symmetry forbids. Where it makes a site's atoms differ, the largest is given. An NQR line leaves out the hyperfine field of that order, which would split it.", "The remaining notes are on the crystal's structure and ground state.", "r²SCAN can choose the wrong magnetic order, or give one to a crystal that really has none."], "caution": "Some of these results are doubtful; see the notes after them.", "structure": {"cell": {"a": 7.933, "c": 5.564}, "sites": [["K", "8c", 0.0975, 0.301, 0], ["Tc", "2a", 0, 0, 0.4458], ["O", "2a", 0, 0, 0.1309], ["O", "8c", 0.0729, 0.2193, 0.5327]], "relaxed_in": "r²SCAN", "starting_structure": "a calculated one from the Alexandria database"}, "values": {"sites": {"K": {"Vzz_1e21_V_per_m2": -3.46, "asymmetry": 0.58, "Vzz_axis": "at 14° to its shortest bond (to O)", "isotope": "39K", "quadrupole_coupling_size_MHz": 5.05, "highest_NQR_line_MHz": 2.66}, "Tc": {"Vzz_1e21_V_per_m2": 34.1, "asymmetry": 0.0, "isotope": "99Tc", "quadrupole_coupling_size_MHz": 106, "highest_NQR_line_MHz": 17.7}, "O1": {"Vzz_1e21_V_per_m2": 4.69, "asymmetry": 0.0, "isotope": "17O", "quadrupole_coupling_size_MHz": 2.9, "highest_NQR_line_MHz": 0.87}, "O2": {"Vzz_1e21_V_per_m2": -9.29, "asymmetry": 0.87, "isotope": "17O", "quadrupole_coupling_size_MHz": 5.75, "highest_NQR_line_MHz": 1.55}}}, "ground_state": {"method": "r²SCAN", "program": "dft", "energy_above_hull_meV_per_atom": 0, "magnetic_order": "ferromagnetic"}, "notes_on_the_results": {"notes": ["Where the asymmetry is near 1, Vzz's sign and axis say little.", "The remaining notes are on the crystal's structure and ground state.", "Without a U, the gap in r²SCAN of a compound with moments on an open d shell can be several times too narrow."]}, "run_times": {"this_property": ["r²SCAN single point with electric field gradients (10 atoms, 256 k-points, spin-polarised): 55 s on 4 vCPUs (Intel Xeon)."]}}